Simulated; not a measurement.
{"formula": "BiIrSe", "space_group": "P2_13", "property": "orbital make-up of the electronic states", "method": {"name": "r²SCAN, with Löwdin's projections of the states", "program": "our DFT code", "known_error": "In our tests on 61 crystals, our DFT code and VASP agreed within 0.05 eV on a centre and 1 point on a share nine times in ten, but another choice of orbitals often changes a share by 10 to 60% of itself, and typically moves a centre by 0.1 eV, or by 0.3 for an early metal's d and 0.7 for a metal's p."}, "notes": ["Our DFT code projects the states on free atoms' orbitals, made orthogonal by Löwdin's method, and our own script averages over energy, so counts and shares are approximate.", "A shell's centre is the mean energy of the middle 80% of its filled states, over all its element's atoms, and its marks are the means around their 10% and 90% points. Its count includes its share of the bonds, so a formally empty shell has one too.", "Energies are from the valence-band top, and states are counted down to −12 eV, or −17 for Bi 6s, Bi 6p and Se 4p. A shell may have gaps between its marks, so its centre is a mean and needn't be a level. Weight in a distant band can pull a mark far out, and the centre too.", "The shares of the highest filled and the lowest empty state are means over any states that are degenerate with them. Those within 0.3 eV can differ, since a flatter band nearby can outweigh that state.", "The rest of the states lies in shells that aren't named, such as most elements' outer s, or in no orbital, as between the atoms. Most metals' empty p shells aren't projected on, so their neighbours' counts and shares take in part of that weight.", "These states are calculated without spin–orbit coupling, which would split Bi 6p, Ir 5d and Se 4p.", "The remaining notes are on the crystal's structure and ground state.", "Without spin–orbit coupling, the gap in r²SCAN of a compound of Pb, Bi or Po can be far wider than the real one, as it is in PbTe and Bi₂Te₃.", "With spin–orbit coupling a gap in r²SCAN is usually too narrow, so it needn't be nearer the real one than the gap without."], "structure": {"cell": {"a": 6.345}, "sites": [["Bi", "4a", 0.3703, 0.3703, 0.3703], ["Ir", "4a", 0.0132, 0.0132, 0.0132], ["Se", "4a", 0.6208, 0.6208, 0.6208]], "relaxed_in": "r²SCAN", "starting_structure": "a calculated one from the Materials Project"}, "values": {"filled_shells": {"Bi 6s": {"electrons_per_atom": 1.8, "centre_eV": -10.82, "lower_mark_eV": -12.3, "upper_mark_eV": -6.9}, "Bi 6p": {"electrons_per_atom": 3.0, "centre_eV": -3.14, "lower_mark_eV": -7.3, "upper_mark_eV": -0.6}, "Ir 5d": {"electrons_per_atom": 8.0, "centre_eV": -2.34, "lower_mark_eV": -4.9, "upper_mark_eV": -0.9}, "Se 4p": {"electrons_per_atom": 4.4, "centre_eV": -3.93, "lower_mark_eV": -6.2, "upper_mark_eV": -0.8}}, "shares_within_0.3_eV_of_the_valence_band_top_percent": {"Se 4p": 31, "Ir 5d": 31, "Bi 6p": 31, "Bi 6s": 1, "the rest": 7}, "shares_within_0.3_eV_of_the_conduction_band_bottom_percent": {"Ir 5d": 55, "Se 4p": 13, "Bi 6p": 11, "Bi 6s": 9, "the rest": 12}, "shares_of_the_highest_filled_state_percent": {"Se 4p": 35, "Bi 6p": 35, "Ir 5d": 23, "the rest": 7}, "shares_of_the_lowest_empty_state_percent": {"Ir 5d": 63, "Bi 6s": 11, "Bi 6p": 7, "Se 4p": 3, "the rest": 17}}, "ground_state": {"method": "r²SCAN", "program": "our DFT code", "energy_above_hull_meV_per_atom": 0, "magnetic_order": "none"}, "run_times": {"this_property": ["Our DFT code, r²SCAN single point with density of states (12 atoms, 5×5×5 k-mesh, 9×9×9 k-mesh for the density of states): 11 s on 16 vCPUs (AMD EPYC)."]}}